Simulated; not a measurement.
{"formula": "SnP", "space_group": "Fm-3m", "property": "Bader charges", "method": {"name": "r²SCAN, with Bader's analysis of the density", "program": "our DFT code", "known_error": "In our tests on over 100 crystals, our DFT code's and VASP's mean charges of an element differed by 0.01 e in the median, and by about 0.3 e at most, in perchlorates, where our DFT code's match a calculation with all the electrons."}, "notes": ["A Bader charge is not an oxidation state: in a salt it's usually smaller, and in an alloy it also counts how the atoms share the space.", "Our own script averages the atoms' charges, and gives any maximum of the density on a bond between two like atoms of a non-metal or metalloid to those atoms.", "Electrons between the atoms, as in an electride, count as an atom's unless the density has a maximum there.", "The values leave out spin–orbit coupling.", "The remaining notes are on the crystal's structure and ground state.", "A real form can lie above another if it is made at high pressure or temperature. DFT can also misrank two forms, as r²SCAN puts rutile above anatase, and hcp Co above bcc."], "caution": "The crystal's structure or ground state is in some doubt; see the notes after the results.", "values": {"mean_charges_e": {"Sn": 0.92, "P": -0.92}, "mean_basin_volumes_Å3": {"Sn": 19.6, "P": 23.2}}, "structure": {"cell": {"a": 5.552}, "sites": [["Sn", "4a", 0, 0, 0], ["P", "4b", 0.5, 0.5, 0.5]], "relaxed_in": "r²SCAN", "starting_structure": "a calculated one from the Materials Project"}, "ground_state": {"method": "r²SCAN", "program": "our DFT code", "energy_above_hull_meV_per_atom": 56, "magnetic_order": "none"}, "notes_on_the_results": {"notes": ["The remaining notes are on the crystal's structure and ground state.", "The crystal lies 56 meV per atom above another structure of this formula, one from our own calculations in space group P-3."]}, "run_times": {"this_property": ["Our DFT code, r²SCAN single point with Bader charges (2 atoms, 17×17×17 k-mesh): 3 s on 4 vCPUs (AMD EPYC)."]}}